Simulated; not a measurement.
{"formula": "RbTlOsF6", "space_group": "P312", "property": "effective masses", "method": {"name": "r²SCAN without spin–orbit coupling or phonons, as the bare bands' conductivity masses, averaged over each edge's carriers at 300 K", "program": "The DFT code and BoltzTraP2 26.3.1"}, "notes": ["A carrier's mass is the harmonic mean over directions.", "The distance to the next band is the least at one k-point, among the states within 0.1 eV of the edge.", "The masses are averaged over magnetic domains.", "Spin–orbit coupling on its heavy atoms can change the masses markedly.", "The moments are held in their order, which a real crystal may have lost at 300 K. Another order, even of nearly the same energy, can halve or double a heavy mass.", "Values are capped at 50 mₑ. A heavier mass is only rough, and the interpolation's noise can make it far too light.", "The remaining notes are on the crystal's structure and ground state.", "The magnetic orders were compared without spin–orbit coupling, which is strong on Os, and can change which is lowest.", "r²SCAN can choose the wrong magnetic order, or give one to a crystal that really has none."], "caution": "Some of these results are doubtful; see the notes after them.", "structure": {"cell": {"a": 6.493, "c": 5.103}, "sites": [["Rb", "1a", 0, 0, 0], ["Tl", "1d", "1/3", "2/3", 0.5], ["Os", "1f", "2/3", "1/3", 0.5], ["F", "6l", 0.4131, 0.0846, 0.7114]], "relaxed_in": "r²SCAN", "starting_structure": "a calculated one from the Alexandria database"}, "values": {"electron_mass_mₑ": 49, "electron_masses_by_direction_mₑ": {"in the ab plane": 33, "along c": "over 50"}, "electron_density_of_states_mass_mₑ": 21, "effective_density_of_conduction_states_at_300_K_per_cm3": 2.4e+21, "distance_to_the_next_conduction_band_of_its_spin_eV": 0.02, "hole_mass_mₑ": "over 50", "hole_masses_by_direction_mₑ": {"in the ab plane": "over 50", "along c": "over 50"}, "hole_density_of_states_mass_mₑ": 19, "effective_density_of_valence_states_at_300_K_per_cm3": 2.2e+21, "distance_to_the_next_valence_band_of_its_spin_eV": 0.6}, "ground_state": {"method": "r²SCAN", "program": "dft", "energy_above_hull_meV_per_atom": 78, "magnetic_order": "antiferromagnetic", "kind_of_order_is_decided_in_this_method": false}, "notes_on_the_results": {"notes": ["Electrons: 33.3 mₑ in the ab plane and 800 along c, with a harmonic mean of 49.0. Their density-of-states mass, with all bands and valleys, is 21.0 mₑ. At the edge's own wavevector, the next band of its spin lies 0.08 eV higher. Among the states within 0.1 eV of the edge, that vertical distance falls to about 0.02 eV.", "Holes: 56 mₑ in the ab plane and 690 along c, with a harmonic mean of 81. Their density-of-states mass, with all bands and valleys, is 19.4 mₑ. At the edge's own wavevector, the next band of its spin lies 0.61 eV lower. Among the states within 0.1 eV of the edge, that vertical distance falls to about 0.60 eV.", "The gap of these bands, 0.72 eV, is well under HSE06's, 2.24, so their edges may be other states than the real ones, or have other shapes.", "The magnetic cell is twice as large as the crystal's primitive cell. That folds the bands, so the next band can be the same one, brought from another wavevector.", "The remaining notes are on the crystal's structure and ground state.", "The magnetic order is undecided, since the lowest states are too close to rank with confidence.", "In its magnetic order, a distortion strains the crystal by up to 1.1% and shifts atoms by up to 0.07 Å, which is averaged out in the structure that is given.", "Without a U, the gap in r²SCAN of a compound with moments on an open d shell can be several times too narrow."], "on_the_method": {"known_error": "We have no test on magnets or on bands as narrow as its electrons' and holes', whose masses depend strongly on the functional, and whose real carriers often hop as small polarons."}}, "run_times": {"this_property": ["r²SCAN single point with band energies, 4 runs (18 atoms, 144 k-points, spin-polarised): from 57 s (bands at 47 k-points) to 4.3 min (bands at 320 k-points) on 16 vCPUs (Intel Xeon), summing to 9.7 min.", "BoltzTraP2, band interpolation and Boltzmann transport (18 atoms, 6 bands, 47 irreducible k-points): 5 s on 4 vCPUs (AMD EPYC).", "Together these used 2.6 vCPU-hours."]}}